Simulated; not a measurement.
{"series": "Knocking Cl, kicked with any ligands of its own, off bare TiN(100), along the normal, after a modification (2 in the cell, or 2.8 per nm²)", "what_changes": "the modifier, and with it the site", "about": "These values are gathered from the members' own records, and the series may have further members that aren't given here. A pair of members is compared in the methods that have both. The methods disagree on it if two put it in opposite orders, each by more than any stated margin, and it's otherwise too close to tell if one is within that margin. Signs are counted likewise. A percentage is null where the mean size is within the margin. Agreement between methods doesn't show that they're right.", "quantities": [{"quantity": "the least kick that takes it off, in eV", "methods_and_checks": ["Molecular dynamics in r²SCAN in VASP, on few k-points, with each threshold found to within 3%. Where surfaces are compared, each has one site, chosen for its few bonds to the host, and beside a foreign atom if any is. It needn't be the easiest site. A group's atoms all get the same velocity, and the threshold for a recoil of just one of them could be quite different. A sample was searched again in other functionals. Three thresholds in r²SCAN were checked against electron-beam damage. A threshold's largest part is the energy to free an atom, which was checked by 24 elements' cohesive energies, without zero-point or spin–orbit terms. In r²SCAN those are a mean of 0.36 eV (6%) off, and the differences between elements 0.51 eV (25%), of which 94% have the right sign. The three thresholds meet the marks that were set beforehand, and those differences miss theirs, of 20%. Neither check has a surface of this sort, so it's unchecked."], "members": [{"member": "N replaced by 3 Cl: Cl from atom 63, with 2 bonds to Ti", "note": "After a weaker kick it comes back while moving fast sideways, and might then bounce off. Its own record lists doubts.", "r²SCAN": 6.81}, {"member": "added Cl: Cl from atom 48, with 1 bond to Ti", "note": "Its own record lists doubts.", "r²SCAN": 4.21}]}, {"quantity": "the frozen removal energy, in eV", "methods_and_checks": ["In VASP, on few k-points. The energy to take the kicked atoms far away with every atom frozen, theirs and the slab's, as single points on the r²SCAN structure. The slab and the free atoms are each neutral, and each the lowest that a few starting spins led to. The other methods start from r²SCAN's electronic states, and only rVV10 has long-range dispersion. Nothing relaxes, so it's more than a desorption energy. It can't be measured."], "members": [{"member": "N replaced by 3 Cl: Cl from atom 63, with 2 bonds to Ti", "note": "Its own record lists doubts.", "r²SCAN": 4.93, "r²SCAN+rVV10": 5.11, "PBEsol": 5.18, "RPBE": 4.43}, {"member": "added Cl: Cl from atom 48, with 1 bond to Ti", "note": "Its own record lists doubts.", "r²SCAN": 4.34, "r²SCAN+rVV10": 4.5, "PBEsol": 4.39, "RPBE": 3.97}], "agreement": {"margin": 0.1, "all methods": {"on_each_member's_sign": {"agree": 2, "disagree": 0}, "on_each_pair's_order": {"agree": 1, "disagree": 0}}, "r²SCAN+rVV10 against r²SCAN": {"on_each_member's_sign": {"agree": 2, "disagree": 0}, "on_each_pair's_order": {"agree": 1, "disagree": 0}, "mean_difference": 0.17, "mean_absolute_difference_as_percent_of_the_mean_size": 3.7, "mean_absolute_difference_in_changes_between_members_as_percent_of_their_mean_size": 3.4}, "PBEsol against r²SCAN": {"on_each_member's_sign": {"agree": 2, "disagree": 0}, "on_each_pair's_order": {"agree": 1, "disagree": 0}, "mean_difference": 0.15, "mean_absolute_difference_as_percent_of_the_mean_size": 3.2, "mean_absolute_difference_in_changes_between_members_as_percent_of_their_mean_size": 33.9}, "RPBE against r²SCAN": {"on_each_member's_sign": {"agree": 2, "disagree": 0}, "on_each_pair's_order": {"agree": 1, "disagree": 0}, "mean_difference": -0.435, "mean_absolute_difference_as_percent_of_the_mean_size": 9.4, "mean_absolute_difference_in_changes_between_members_as_percent_of_their_mean_size": 22.0}}}]}